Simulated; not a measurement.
{"formula": "SrCu2Si", "space_group": "R-3m", "property": "surface energy and work function", "of": {"face": "(0 0 0 1)", "terminations": ["Sr, with Cu at 2.28 Å beneath it as cut", "Cu, with Si at 0.36 Å beneath it as cut"]}, "method": {"name": "r²SCAN on a slab", "program": "dft", "known_error": "In our r²SCAN tests, work functions were 0.2 eV too low on average and up to 0.7 (37 faces of 16 crystals), and five elements' mean surface energies within 21% of measurement; compounds' are untested."}, "notes": ["The surface stress is rough: in our test on one face of a metal, it went from 0.8 to 1.9 N/m with the mesh and the thickness.", "The cut breaks 27.1 Sr–Cu (3.00 to 3.30 Å) and 20.3 Sr–Si (3.56 Å) bonds per nm², for the two new faces together.", "The slab's two sides differ, so its energy and stress are their means, and any pair of numbers is in the order of the terminations.", "The slab is bare and stoichiometric. A learned potential (PET-OMat) chose its cut and starting positions, from which r²SCAN relaxed it, with its middle held. A reconstruction may have been missed, and no other thickness was tried."], "structure": {"cell": {"a": 4.131, "c": 15.863}, "sites": [["Sr", "3a", 0, 0, 0], ["Cu", "6c", 0, 0, 0.1894], ["Si", "3b", 0, 0, 0.5]], "relaxed_in": "r²SCAN", "starting_structure": "a calculated one from the Alexandria database", "slab": {"atoms": 12, "thickness_A": 15.9, "surface_cell": {"a": 4.13, "b": 4.13, "gamma": 120.0}}}, "values": {"mean_surface_energy_J_per_m2": 0.88, "work_function_eV": [3.14, 4.82], "mean_tensile_surface_stress_averaged_over_directions_N_per_m": 0.5, "outer_atoms_move_out_from_slab_middle_A": [{"Sr": -0.04}, {"Cu": -0.02}]}, "ground_state": {"method": "r²SCAN", "program": "dft", "energy_above_hull_meV_per_atom": 6, "magnetic_order": "none"}, "notes_on_the_results": {"notes": ["Another cut of this face gives 0.91 J/m²."]}, "run_times": {"this_property": ["The learned potential PET-OMat, first guess at the structure, which DFT may not use (4 atoms): 7 s on 4 vCPUs (AMD EPYC).", "The learned potential PET-OMat, screening and relaxations of candidate slabs, 3 runs (at most 112 atoms): from 28 s (1 face) to 2.5 min (13 faces) on 16 vCPUs (AMD EPYC), summing to 3.5 min.", "r²SCAN relaxation in a fixed cell, 6 runs (cell with vacuum): from 11 s (12 atoms, 81 k-points, 5 steps) to 63 s (32 atoms, 35 k-points, 5 steps) on 16 vCPUs, summing to 3.9 min.", "r²SCAN single point, 4 runs: from 30 s (12 atoms, 196 k-points, cell with vacuum) to 76 s (4 atoms, 3,724 k-points) on 4 vCPUs (Intel Xeon), summing to 3.5 min.", "r²SCAN single point, 8 runs: from 19 s (8 atoms, 1,330 k-points) to 57 s (32 atoms, 70 k-points, cell with vacuum) on 16 vCPUs (AMD EPYC), summing to 4.9 min.", "Together these used 3.5 vCPU-hours.", "These runs were for 6 cuts of its faces together."]}}